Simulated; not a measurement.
{"formula": "Li6OsN4", "space_group": "P4_2/nmc", "property": "band gap", "method": {"name": "HSE06, without phonons or spin–orbit coupling", "program": "dft", "known_error": "In our one test on a magnet of a 4d or 5d metal HSE06's gap was about 2 eV wider than the measured one, and in 44 magnetic insulators of 3d metals it missed by 0.7 eV on average."}, "notes": ["Whether the gap is direct is judged in the zone of the magnetic cell, which is twice as large as the crystal's primitive cell and folds its bands.", "Spin–orbit coupling, which is left out, may change this gap.", "An atomic sphere holds only a third to three quarters of a 4d or 5d ion's spin.", "The remaining notes are on the crystal's structure and ground state.", "The magnetic orders were compared without spin–orbit coupling, which is strong on Os, and can change which is lowest.", "r²SCAN can choose the wrong magnetic order, or give one to a crystal that really has none."], "caution": "Some of these results are doubtful; see the notes after them.", "structure": {"origin_choice": 2, "cell": {"a": 6.647, "c": 4.854}, "sites": [["Li", "4d", 0.25, 0.25, 0.155], ["Li", "8f", 0.5358, 0.4642, 0.25], ["Os", "2a", 0.75, 0.25, 0.75], ["N", "8g", 0.25, -0.0038, 0.4414]], "relaxed_in": "r²SCAN", "starting_structure": "a calculated one from the Materials Project"}, "values": {"band_gap_eV": 1.24, "gap_type": "indirect, but nearly direct", "least_direct_gap_eV": 1.26, "band_gap_with_spin_orbit_eV": null, "sizes_of_the_largest_moments_within_atomic_spheres_μB": {"Os": 0.69, "N": 0.14}}, "ground_state": {"method": "r²SCAN", "program": "dft", "energy_above_hull_meV_per_atom": 0, "band_gap_eV": 0.37, "band_gap_with_spin_orbit_eV": 0.26, "magnetic_order": "antiferromagnetic"}, "notes_on_the_results": {"notes": ["HSE06 can hold up moments and open a false gap in a compound of a 4d or 5d metal that is really a metal, as many ruthenates and molybdates are.", "HSE06 with spin–orbit coupling isn't set up here for magnets. The change that the coupling makes in r²SCAN would leave a gap of 1.13 eV, but what it does to this partly filled shell there needn't hold in HSE06."]}, "run_times": {"this_property": ["HSE06 single point with band energies (44 atoms, 3×3×3 k-mesh, bands at 6 k-points, spin-polarised): 71 s on 16 vCPUs (AMD EPYC)."]}}